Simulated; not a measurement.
{"material": "amorphous SiO₂/largely crystalline HfO₂ with an oxide layer of 75% Gd and 25% Th", "family": "dipole layers between amorphous silica and largely crystalline hafnia", "design": {"dopant": "Gd", "codopant": "Th", "share": 25}, "added_cations_1e14_per_cm2": {"Gd": 5.44, "Th": 1.81}, "method": "Learned potentials made this structure. NEP89 quenched the two films, and PET-MAD relaxed them, and then, with every mass set to 25 u, melted the middle of the stack at 5000 K, held it at 3200 K for 4.5 ps, cooled it to 1400 K in 9 ps and then to 100 K, and relaxed it. r²SCAN in VASP at 420 eV (PAW, Γ point, dipole correction) then relaxed it for up to 12 steps, towards 0.12 eV/Å. Atoms tagged 0 stayed where the potentials put them, and those tagged 2 moved as one body. A threshold shift is the vacuum step of a blank, which is the same stack with a layer of HfO₂, less this stack's. The learned potential is poor for open 4f shells, so it melted Y in place of Gd, and only the DFT relaxation tells the two apart. There Gd is trivalent, with its 4f electrons held in the core, so their levels are left out of the gap. Our DFT code has no PAW file of Eu, Gd or Yb with 4f in the core, so VASP calculated these cells. The undoped ones are our DFT code's.", "check_against_measurements": "This method missed its check: for six elements, differences between mean shifts were 0.32 V off, where 0.25 was allowed and predicting no change gives 0.44. That supports a large change's direction, and not its size. The other quantities are unchecked. Measured with Gd alone, in other stacks: about −0.35 V from a cap of unknown dose, though +0.11 V without the gate's silicon overlayer (Caraveo-Frescas et al., Applied Physics Letters, 2012). No measured shift was compared for Th.", "limits": "There is no silicon channel, gate metal or fixed charge, and the layer was put at the interface by hand. The potentials have no explicit long-range electrostatics. PET-MAD's energies favour large dipoles more than r²SCAN's do, so it probably exaggerates differences between layers. The slab's free faces can set its gap. The melt's height is fixed by an assumed volume for each oxide, which the added thickness mostly repeats.", "note": "This is one small glass. Its step scatters from glass to glass by 0.6 to 1.2 V, depending on the layer, so only the mean of many is a prediction. A state's shares are of its weight inside VASP's PAW spheres, and another division would give other shares.", "zero_of_the_shifts": "The blank only adds HfO₂ to HfO₂, which should shift nothing, yet its vacuum step lies 0.26 ± 0.05 V from that of the stack with no layer, for an unknown cause. So the zero of these shifts is unsure by about that much, and those from the blank were mostly more negative than the measured ones.", "threshold_shift_of_all_cells_V": {"mean": -0.355, "standard_error": 0.073, "cells": 128, "mean_from_the_stack_with_no_layer": -0.09}, "r2SCAN": {"vacuum_step_hafnia_less_silica_eV": 1.13, "slab_gap_eV": 2.954, "highest_filled_state_shares": {"O": 0.94, "Si": 0.0, "Hf": 0.06, "Gd": 0.0, "Th": 0.0}, "lowest_empty_state_shares": {"O": 0.38, "Si": 0.17, "Hf": 0.0, "Gd": 0.43, "Th": 0.02}, "threshold_shift_V": -2.36, "largest_force_left_eV_per_angstrom": 0.081, "dopants": {"Gd": {"effective_coordination_number": 5.11, "oxygen_bond_angstrom": 2.29, "share_of_its_oxygens_on_Si": 0.65, "share_of_its_oxygens_on_Hf": 0.35}, "Th": {"effective_coordination_number": 5.48, "oxygen_bond_angstrom": 2.337, "share_of_its_oxygens_on_Si": 0.36, "share_of_its_oxygens_on_Hf": 0.55}}, "Si_O_Si_bridges": 40, "oxygens_on_one_Si": 16, "O_O_bonds": 0}, "structure_from_the_learned_potentials": {"cell_angstrom": [10.5, 10.5, 29.0], "elements": "O Si O O Si Si O O O O O Si O Si O Si O O Si O O O O Si Si O Si O Si O Si O O O Si Si O O Si O O O Si O Si O Si Si Si O O O Si Si O O O Si O O O O O O O Si O O O O O O O O O Hf Hf O O O O O O O O Hf O O O O O O O Hf O O O O O O Hf Hf O O O O Hf O Hf Hf O O O Hf Hf O O O O Hf O O O Hf O Hf O O O Hf Hf Hf O Hf O Hf O Hf Hf Hf Hf O O Hf Gd Gd O Th O O O O Th Gd O O Gd O O Gd O Gd O O O", "tags": "100000110010011000101101101111001010101110010001001100001110001000001010212211122222122112221212211112211111122111121221112122222222221111221111111111111111111111111", "positions_angstrom": [[8.566, 9.544, 9.517], [5.124, 1.172, 6.064], [5.323, 3.706, 8.402], [8.865, 1.651, 5.767], [7.66, 2.62, 6.286], [10.136, 1.412, 6.737], [5.589, 3.75, 11.923], [3.18, 0.172, 10.458], [8.237, 4.099, 6.034], [4.528, 6.225, 8.408], [4.771, 7.598, 15.599], [8.641, 9.618, 7.894], [7.549, 8.554, 5.043], [1.025, 4.266, 13.705], [1.445, 3.046, 14.735], [0.167, 6.698, 8.428], [8.772, 8.165, 7.192], [3.753, 8.69, 8.869], [2.682, 9.814, 9.196], [9.89, 0.076, 7.616], [9.223, 2.302, 10.424], [3.335, 2.453, 11.329], [0.75, 8.021, 7.632], [0.809, 7.92, 10.836], [4.373, 7.702, 13.98], [2.434, 0.303, 7.928], [7.206, 8.668, 13.558], [10.485, 8.672, 11.954], [1.819, 4.929, 10.757], [3.248, 4.652, 9.899], [5.025, 7.752, 8.453], [9.002, 6.321, 5.224], [5.865, 1.883, 10.145], [10.246, 2.674, 7.766], [2.2, 1.318, 11.073], [6.013, 2.256, 8.599], [1.232, 0.83, 12.282], [3.163, 4.462, 7.005], [10.467, 2.751, 9.473], [3.644, 6.257, 18.41], [5.169, 1.145, 12.499], [3.552, 1.296, 5.684], [1.809, 5.321, 6.703], [5.908, 7.685, 13.216], [9.44, 5.14, 6.252], [1.423, 5.681, 8.256], [2.34, 0.419, 6.318], [6.356, 1.017, 13.582], [8.935, 7.883, 5.584], [7.305, 10.165, 7.17], [1.408, 9.034, 9.838], [7.463, 3.472, 14.551], [4.047, 4.688, 8.397], [1.264, 8.144, 6.083], [5.156, 1.198, 7.702], [0.493, 4.634, 5.982], [6.03, 7.657, 9.734], [4.949, 2.339, 11.447], [1.196, 1.744, 9.854], [9.471, 5.82, 7.73], [0.996, 1.225, 5.913], [10.416, 8.448, 5.179], [5.648, 1.576, 14.964], [2.024, 6.709, 5.836], [6.22, 2.295, 5.574], [6.49, 9.203, 6.122], [7.465, 2.416, 7.89], [5.609, 8.139, 6.977], [10.126, 7.139, 9.871], [2.268, 9.375, 5.796], [0.519, 4.217, 10.03], [5.518, 10.246, 5.387], [4.474, 5.026, 23.907], [3.817, 6.457, 13.165], [6.958, 10.275, 22.14], [8.433, 3.275, 23.527], [0.159, 6.712, 15.962], [0.436, 8.527, 20.166], [5.038, 2.553, 17.845], [1.708, 3.272, 22.141], [4.476, 8.524, 23.904], [6.955, 3.276, 22.144], [9.681, 3.284, 21.939], [4.476, 1.525, 23.904], [1.156, 6.671, 17.605], [5.843, 5.026, 22.434], [4.434, 10.277, 21.947], [7.204, 10.212, 16.767], [6.682, 5.106, 16.588], [1.708, 6.772, 22.143], [2.034, 1.52, 23.954], [9.728, 1.527, 23.893], [4.996, 10.25, 18.11], [0.595, 5.022, 22.426], [9.862, 0.601, 15.102], [7.288, 8.526, 23.955], [2.033, 5.02, 23.956], [2.902, 0.71, 15.943], [3.171, 8.256, 19.86], [8.113, 0.273, 19.511], [4.135, 10.071, 19.923], [0.598, 8.521, 22.424], [4.43, 6.777, 21.949], [7.756, 1.401, 12.828], [5.694, 8.636, 20.369], [10.156, 10.171, 17.764], [6.088, 3.25, 16.086], [7.616, 2.402, 17.153], [4.926, 6.839, 19.871], [0.598, 1.521, 22.423], [7.289, 1.524, 23.954], [1.838, 4.369, 12.275], [6.374, 9.968, 14.102], [9.988, 10.362, 19.711], [4.221, 2.954, 19.783], [2.034, 8.523, 23.955], [8.245, 8.268, 14.671], [6.957, 6.775, 22.145], [1.711, 10.273, 22.138], [9.015, 9.482, 16.3], [9.048, 7.56, 17.184], [7.419, 5.769, 11.628], [9.727, 5.028, 23.9], [0.398, 3.519, 19.308], [9.728, 8.524, 23.895], [8.434, 6.773, 23.528], [4.428, 3.28, 21.949], [9.681, 6.776, 21.939], [7.286, 5.025, 23.957], [3.179, 3.271, 23.533], [8.434, 10.274, 23.525], [5.846, 1.524, 22.433], [9.684, 10.276, 21.939], [3.181, 10.271, 23.53], [0.434, 8.63, 15.37], [8.172, 5.847, 17.773], [3.133, 1.252, 19.909], [4.893, 6.064, 16.895], [3.18, 6.771, 23.533], [5.846, 8.526, 22.432], [6.704, 0.973, 18.398], [0.985, 5.246, 20.254], [0.291, 1.648, 20.161], [1.587, 7.013, 19.475], [7.998, 3.733, 12.429], [4.908, 10.076, 15.956], [5.692, 1.454, 20.208], [9.476, 2.883, 15.683], [1.756, 6.582, 10.954], [4.251, 4.341, 16.042], [7.822, 9.097, 12.124], [9.953, 3.873, 13.39], [1.487, 10.371, 14.478], [5.235, 5.908, 11.622], [6.282, 6.751, 18.33], [9.179, 4.589, 18.885], [8.004, 7.6, 10.588], [3.549, 9.106, 14.066], [0.47, 2.927, 17.369], [2.656, 2.848, 16.735], [1.092, 5.659, 14.532], [9.278, 0.22, 11.45], [2.507, 3.556, 18.839], [5.315, 4.884, 20.278], [9.344, 5.163, 16.196]]}, "structure_after_r2SCAN": {"cell_angstrom": [10.5, 10.5, 29.0], "elements": "O Si O O Si Si O O O O O Si O Si O Si O O Si O O O O Si Si O Si O Si O Si O O O Si Si O O Si O O O Si O Si O Si Si Si O O O Si Si O O O Si O O O O O O O Si O O O O O O O O O Hf Hf O O O O O O O O Hf O O O O O O O Hf O O O O O O Hf Hf O O O O Hf O Hf Hf O O O Hf Hf O O O O Hf O O O Hf O Hf O O O Hf Hf Hf O Hf O Hf O Hf Hf Hf Hf O O Hf Gd Gd O Th O O O O Th Gd O O Gd O O Gd O Gd O O O", "tags": "100000110010011000101101101111001010101110010001001100001110001000001010212211122222122112221212211112211111122111121221112122222222221111221111111111111111111111111", "positions_angstrom": [[8.606, 9.54, 9.501], [5.124, 1.172, 6.064], [5.323, 3.706, 8.402], [8.865, 1.651, 5.767], [7.66, 2.62, 6.286], [10.136, 1.412, 6.737], [5.766, 3.643, 11.964], [3.251, 0.206, 10.406], [8.237, 4.099, 6.034], [4.528, 6.225, 8.408], [4.998, 7.623, 15.478], [8.641, 9.618, 7.894], [7.549, 8.554, 5.043], [1.317, 4.204, 13.634], [1.794, 2.944, 14.571], [0.167, 6.698, 8.428], [8.772, 8.165, 7.192], [3.753, 8.69, 8.869], [2.703, 9.826, 9.193], [9.89, 0.076, 7.616], [9.365, 2.257, 10.411], [3.502, 2.422, 11.393], [0.75, 8.021, 7.632], [0.906, 7.921, 10.835], [4.578, 7.718, 13.873], [2.434, 0.303, 7.928], [7.432, 8.594, 13.546], [10.713, 8.644, 12.041], [1.867, 4.948, 10.697], [3.256, 4.589, 9.842], [5.025, 7.752, 8.453], [9.002, 6.321, 5.224], [5.937, 1.838, 10.124], [10.246, 2.674, 7.766], [2.315, 1.392, 11.015], [6.013, 2.256, 8.599], [1.291, 0.872, 12.148], [3.163, 4.462, 7.005], [10.552, 2.79, 9.457], [4.083, 6.285, 18.277], [5.355, 1.01, 12.464], [3.552, 1.296, 5.684], [1.809, 5.321, 6.703], [6.125, 7.645, 13.128], [9.44, 5.14, 6.252], [1.423, 5.681, 8.256], [2.34, 0.419, 6.318], [6.577, 0.953, 13.525], [8.935, 7.883, 5.584], [7.305, 10.165, 7.17], [1.411, 9.083, 9.822], [7.794, 3.465, 14.445], [4.047, 4.688, 8.397], [1.264, 8.144, 6.083], [5.156, 1.198, 7.702], [0.493, 4.634, 5.982], [6.043, 7.668, 9.702], [5.106, 2.254, 11.487], [1.412, 1.939, 9.764], [9.471, 5.82, 7.73], [0.996, 1.225, 5.913], [10.416, 8.448, 5.179], [5.932, 1.583, 14.882], [2.024, 6.709, 5.836], [6.22, 2.295, 5.574], [6.49, 9.203, 6.122], [7.465, 2.416, 7.89], [5.609, 8.139, 6.977], [10.191, 7.155, 9.885], [2.268, 9.375, 5.796], [0.496, 4.293, 10.033], [5.518, 10.246, 5.387], [5.081, 5.142, 23.67], [3.981, 6.464, 13.096], [7.566, 10.391, 21.902], [9.041, 3.391, 23.289], [0.526, 6.716, 15.848], [1.013, 8.641, 19.936], [5.419, 2.602, 17.664], [2.316, 3.388, 21.903], [5.083, 8.64, 23.666], [7.563, 3.392, 21.906], [10.288, 3.4, 21.702], [5.084, 1.641, 23.667], [1.631, 6.732, 17.408], [6.451, 5.142, 22.197], [5.041, 10.393, 21.71], [7.637, 10.261, 16.627], [7.045, 5.091, 16.506], [2.316, 6.888, 21.906], [2.641, 1.636, 23.717], [10.336, 1.643, 23.655], [5.467, 10.349, 18.003], [1.202, 5.138, 22.188], [10.146, 0.575, 14.89], [7.895, 8.642, 23.718], [2.64, 5.136, 23.718], [3.216, 0.661, 15.868], [3.694, 8.345, 19.613], [8.653, 0.36, 19.295], [4.602, 10.14, 19.778], [1.205, 8.637, 22.186], [5.037, 6.893, 21.711], [7.939, 1.355, 12.736], [6.212, 8.746, 20.144], [10.623, 10.204, 17.536], [6.417, 3.281, 15.959], [7.996, 2.465, 17.012], [5.437, 6.955, 19.657], [1.206, 1.637, 22.185], [7.896, 1.64, 23.716], [2.048, 4.366, 12.173], [6.624, 9.917, 14.06], [10.522, 10.44, 19.502], [4.712, 3.049, 19.609], [2.641, 8.639, 23.717], [8.469, 8.174, 14.646], [7.565, 6.891, 21.907], [2.318, 10.388, 21.9], [9.396, 9.469, 16.178], [9.477, 7.572, 17.072], [7.527, 5.673, 11.503], [10.334, 5.143, 23.662], [0.849, 3.612, 19.18], [10.336, 8.64, 23.658], [9.042, 6.889, 23.29], [5.036, 3.396, 21.712], [10.288, 6.892, 21.701], [7.894, 5.141, 23.72], [3.786, 3.387, 23.296], [9.042, 10.389, 23.287], [6.453, 1.64, 22.195], [10.292, 10.392, 21.701], [3.788, 10.387, 23.293], [0.729, 8.606, 15.179], [8.56, 5.873, 17.63], [3.676, 1.355, 19.756], [5.284, 6.088, 16.743], [3.788, 6.887, 23.296], [6.454, 8.641, 22.195], [7.186, 1.022, 18.254], [1.468, 5.35, 20.048], [0.837, 1.706, 19.933], [2.109, 7.082, 19.264], [8.274, 3.696, 12.34], [5.197, 10.06, 15.919], [6.244, 1.612, 20.009], [9.806, 2.882, 15.629], [1.865, 6.595, 10.861], [4.639, 4.39, 15.847], [8.052, 9.042, 12.12], [10.248, 3.831, 13.317], [1.772, 10.392, 14.377], [5.332, 5.775, 11.581], [6.69, 6.906, 18.052], [9.615, 4.65, 18.725], [8.025, 7.575, 10.555], [3.762, 9.114, 13.886], [0.868, 2.998, 17.239], [3.058, 2.842, 16.623], [1.429, 5.583, 14.463], [9.498, 0.186, 11.514], [2.95, 3.618, 18.711], [5.894, 5.012, 20.027], [9.684, 5.192, 16.059]]}, "run_times": ["melt and quench of 2 cells with the learned potential PET-MAD, 64 runs (165 atoms): 2,091 to 6,829 s each on 4 vCPUs (AMD EPYC, Intel Xeon).", "r²SCAN relaxation in VASP, 128 runs (165 atoms): 1,042 to 4,880 s each on 16 vCPUs (AMD EPYC, Intel Xeon).", "HSE06 single point in VASP, 4 runs (165 atoms): 1,781 to 2,546 s each on 16 vCPUs (AMD EPYC)."]}